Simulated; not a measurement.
{"formula": "TiCr6Mn2", "space_group": "C2/m", "property": "magnetic moments under pressure", "method": {"name": "r²SCAN, from cells of slightly less and more volume with the shape and atoms relaxed, at 0 K", "program": "dft", "known_error": "In our tests of r²SCAN on three strongly magnetic metals, the net moment's fall with pressure was within 12% of the measured one in two of them, but three times too small in YFe₂, and in 29 crystals whose d ln m/d ln V was 1 or more, another meta-GGA found no magnetic order in half, and typically differed by a factor of two in the rest."}, "notes": ["r²SCAN can give V, Cr or Mn moments that are too large, or that the real metal lacks, and may then make it far too soft. In one test, on ten metals in which a third or more of the atoms were of those elements and had at least 1 μB, three bulk moduli were 24 to 43% below the measured ones, and the rest within 18%.", "The remaining notes are on the crystal's structure and ground state.", "r²SCAN puts the magnetic metals Cr, Fe and Co too low in energy beside many of their compounds, so one that has been made can seem unstable, most of all where that element is among its competing phases.", "r²SCAN can give a metal moments that are too large, or that the real one lacks, and can choose the wrong order.", "r²SCAN's large moments on Cr made several metals' volumes over 5% too large in our tests."], "structure": {"cell": {"a": 9.502, "b": 2.983, "c": 9.054, "beta": 108.84}, "sites": [["Ti", "2a", 0, 0, 0], ["Cr", "4i", 0.0015, 0, 0.6647], ["Cr", "4i", 0.333, 0, 0.114], ["Cr", "4i", 0.3344, 0, 0.4469], ["Mn", "4i", 0.3308, 0, 0.7749]], "relaxed_in": "r²SCAN", "starting_structure": "a calculated one from the Alexandria database"}, "values": {"log_moment_slope_with_log_volume": 1.7, "hydrostatic_bulk_modulus_GPa": 75.8}, "ground_state": {"method": "r²SCAN", "program": "dft", "energy_above_hull_meV_per_atom": 56, "magnetic_order": "antiferromagnetic"}, "notes_on_the_results": {"notes": ["With 2% less and more volume (steps of 0.02 in ln V), and the shape and atoms relaxed, in the same magnetic order, the pressure changes by +1.50 and −1.54 GPa, which is a bulk modulus of 75.8 GPa. Each 1% of volume changes a by 0.30%, b by 0.26% and c by 0.45%, and the angles too.", "The integral of the spin density's size, which is 2.74 μB per atom, changes by −3.62% when squeezed and by +3.17% when stretched, so d ln m/d ln V is 1.70."]}, "run_times": {"this_property": ["r²SCAN relaxation in a fixed cell, 7 runs (18 atoms, 390 k-points, spin-polarised): from 80 s (3 steps) to 2.1 min (4 steps) on 16 vCPUs (Intel Xeon), summing to 11 min."]}}